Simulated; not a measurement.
{"formula": "K2TlCaBr5", "space_group": "Cmc2_1", "property": "Bader charges", "method": {"name": "r²SCAN+rVV10, with Bader's analysis of the density", "program": "our DFT code", "known_error": "In our tests on over 100 crystals, our DFT code's and VASP's mean charges of an element differed by 0.01 e in the median, and by about 0.3 e at most, in perchlorates, where our DFT code's match a calculation with all the electrons."}, "notes": ["Sites are numbered by element in the order of the structure's list, and are given only where an element's atoms differ by 0.05 e or more.", "A Bader charge is not an oxidation state: in a salt it's usually smaller, and in an alloy it also counts how the atoms share the space.", "Our own script averages the atoms' charges, and gives any maximum of the density on a bond between two like atoms of a non-metal or metalloid to those atoms.", "The values leave out spin–orbit coupling.", "The remaining notes are on the crystal's structure and ground state.", "Without spin–orbit coupling, the gap in r²SCAN+rVV10 of a halide of Tl or Pb is typically about 10% too narrow.", "With spin–orbit coupling a gap in r²SCAN+rVV10 is usually too narrow, so it needn't be nearer the real one than the gap without."], "caution": "The crystal's structure or ground state is in some doubt; see the notes after the results.", "structure": {"cell": {"a": 4.326, "b": 19.318, "c": 15.279}, "sites": [["K", "4a", 0, 0.0665, 0], ["K", "4a", 0, 0.1335, 0.3418], ["Tl", "4a", 0, 0.4415, 0.1976], ["Ca", "4a", 0, 0.2454, 0.6], ["Br", "4a", 0, 0.102, 0.558], ["Br", "4a", 0, 0.2363, 0.9715], ["Br", "4a", 0, 0.2765, 0.2262], ["Br", "4a", 0, 0.3885, 0.6526], ["Br", "4a", 0, 0.4896, 0.8834]], "relaxed_in": "r²SCAN+rVV10", "starting_structure": "a calculated one from the Alexandria database"}, "values": {"mean_charges_e": {"K": 0.85, "Tl": 0.65, "Ca": 1.56, "Br": -0.78}, "charges_of_unlike_sites_e": {"Br1": -0.73, "Br2": -0.82, "Br3": -0.78, "Br4": -0.81, "Br5": -0.79}, "mean_basin_volumes_Å3": {"K": 22.6, "Tl": 34.7, "Ca": 13.9, "Br": 42.8}}, "ground_state": {"method": "r²SCAN+rVV10", "program": "our DFT code", "energy_above_hull_meV_per_atom": 65, "magnetic_order": "none"}, "notes_on_the_results": {"notes": ["The basins leave out 4% of the cell, where the density is under 0.001 electrons per bohr³.", "The remaining notes are on the crystal's structure and ground state.", "The crystal's relaxation moved far from the starting structure."]}, "run_times": {"this_property": ["Our DFT code, r²SCAN+rVV10 single point with Bader charges (18 atoms, 80 k-points): 37 s on 16 vCPUs (Intel Xeon)."]}}